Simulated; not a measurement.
{"formula": "MgIn7", "space_group": "Fm-3m", "property": "electron–phonon coupling and superconductivity", "method": {"name": "Harmonic phonons and their coupling to the electrons by linear response in r²SCAN, without spin–orbit coupling, and then the isotropic Eliashberg equations, with an assumed μ* of 0.13, the conventional value (arXiv:cond-mat/9604124), which we take at the phonons' root mean square energy", "program": "dft", "known_error": "In our tests on 39 superconductors it gave 0.3 to 5.5 times the measured transition temperature, and typically 1.3 times, on 20 its λ was typically 1.5 times the value inferred from experiment, and a few metals that hardly superconduct, or don't, got transitions of up to 12 K."}, "notes": ["The mesh of phonons stands for a supercell 13 Å wide. The electrons' smearing of 0.4 eV, with which the phonons were calculated, can hide a weak charge-density wave. For the sums over the Fermi surface, the phonons and their coupling were interpolated onto a much denser mesh.", "Our own script gets the gap at 0 K, which is Δ and not 2Δ, from the isotropic transition by Mitrović's fit, the coherence length from that gap, and the penetration depth from λ and the plasma energy, as means over directions for a crystal without defects."], "caution": "Some of these results are doubtful; see the notes after them.", "structure": {"cell": {"a": 9.322}, "sites": [["Mg", "4a", 0, 0, 0], ["In", "4b", 0.5, 0.5, 0.5], ["In", "24d", 0, 0.25, 0.25]], "relaxed_in": "r²SCAN", "starting_structure": "a calculated one from the Alexandria database"}, "values": {"electron_phonon_coupling_lambda": 0.85, "lambda_by_the_element_that_moves": {"Mg": 0.06, "In": 0.79}, "three_lowest_branches_share_of_lambda_percent": 24, "most_strongly_coupled_share_of_the_zone_that_gives_half_of_lambda_percent": 46, "superconducting_temperature_K": 3.0, "superconducting_temperature_at_other_mu_star_K": {"0.10": 3.8, "0.16": 2.3}, "superconducting_temperature_anisotropic_K": 3.1, "superconducting_temperature_by_mcmillans_formula_K": 3.2, "superconducting_temperature_by_allen_and_dynes_formula_K": 3.4, "superconducting_gap_meV": 0.48, "gap_spread_percent": 29, "london_penetration_depth_nm": 32, "coherence_length_nm": 310, "sommerfeld_coefficient_with_phonon_enhancement_mJ_per_K2_per_mol_of_formula_units": 13, "states_of_both_spins_at_fermi_level_per_eV_per_atom": 0.38, "plasma_energy_eV": 8.4, "root_mean_square_fermi_speed_1e6_m_per_s": 1.34, "coupling_weighted_logarithmic_mean_phonon_energy_meV": 6.4, "coupling_weighted_root_mean_square_phonon_energy_meV": 8.5, "lambda_times_mean_square_phonon_energy_meV2": 62, "phonon_energy_below_which_half_of_lambda_lies_meV": 6.2, "highest_phonon_energy_meV": 19}, "ground_state": {"method": "r²SCAN", "program": "dft", "energy_above_hull_meV_per_atom": 20, "magnetic_order": "none"}, "notes_on_the_results": {"notes": ["The density of states is averaged over much less than 0.1 eV, and a mean over that range differs from it.", "The anisotropic transition temperature is from equations that let the gap vary over the Fermi surface, and follow the density of states away from the Fermi level. At a quarter of that temperature, the middle 90% of the states at the Fermi level have gaps of 0.44 to 0.58 meV, a spread of 29% of their mean.", "With an eighth of the points on the mesh for the Fermi surface, λ comes out within 1%, and the transition within 0.1 K. The full mesh's density of states is within 3% of the converged one. The phonons' own mesh wasn't refined."]}, "run_times": {"this_property": ["r²SCAN single point (8 atoms, 4×4×4 k-mesh): 4 s on 4 vCPUs (AMD EPYC).", "r²SCAN relaxation, 2 runs (8 atoms, 4 steps): 7 s (6×6×6 k-mesh) and 8 s (432 k-points) on 4 vCPUs (AMD EPYC).", "r²SCAN DFPT electron–phonon coupling with its ground state, Boltzmann resistivity and Eliashberg equations (8 atoms, 6×6×6 k-mesh, 2×2×2 q-mesh, 16×16×16 fine k- and q-mesh): 27 min on 16 vCPUs (Intel Xeon).", "Together these used 7.2 vCPU-hours."]}}